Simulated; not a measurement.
{"formula": "La3CoAlS7", "space_group": "P6_3", "property": "a calculation that gave no result", "of": {"calculation": "the phonons' Boltzmann equation", "settings": {"functional": "r2SCAN", "temperature": 300, "grain": 100}}, "method": {"name": "the phonons' Boltzmann equation, for the crystal as relaxed in r²SCAN", "program": "dft"}, "notes": ["The remaining notes are on the crystal's structure and ground state.", "r²SCAN can choose the wrong magnetic order, or give one to a crystal that really has none."], "caution": "The crystal's structure or ground state is in some doubt; see the notes after the results.", "structure": {"cell": {"a": 10.153, "c": 6.127}, "sites": [["La", "6c", 0.1438, 0.3742, 0], ["Co", "2a", 0, 0, 0.292], ["Al", "2b", "1/3", "2/3", 0.4225], ["S", "2b", "1/3", "2/3", 0.7845], ["S", "6c", 0.0891, 0.2271, 0.5612], ["S", "6c", 0.1003, 0.5792, 0.2786]], "relaxed_in": "r²SCAN", "starting_structure": "a calculated one from the Materials Project"}, "ground_state": {"method": "r²SCAN", "program": "dft", "energy_above_hull_meV_per_atom": 7, "magnetic_order": "antiferromagnetic"}, "notes_on_the_results": {"notes": ["The conductivity isn't settled, since in 1 of the first 2 pairs of displaced supercells the electrons settled with other magnetic moments than the crystal's at rest.", "The remaining notes are on the crystal's structure and ground state.", "In its magnetic order, a distortion shifts atoms by up to 0.04 Å, which is averaged out in the structure that is given.", "Without a U, the gap in r²SCAN of a compound with moments on an open d shell can be several times too narrow."]}, "run_times": {"this_calculation": ["Drawing of randomly displaced supercells: 3 s on 4 vCPUs (AMD EPYC).", "r²SCAN single point, 4 runs (spin-polarised): from 5.0 min (144 atoms, 4 k-points) to 10 min (240 atoms, 1 k-point) on 16 vCPUs (AMD EPYC), summing to 30 min.", "Together these used 8.1 vCPU-hours."]}}